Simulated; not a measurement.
{"material": "amorphous SiO₂/largely crystalline HfO₂ with an oxide layer of 75% Sr and 25% Y", "family": "dipole layers between amorphous silica and largely crystalline hafnia", "design": {"dopant": "Y", "codopant": "Sr", "share": 75}, "added_cations_1e14_per_cm2": {"Sr": 5.44, "Y": 1.81}, "method": "Learned potentials made this structure. NEP89 quenched the two films, and PET-MAD relaxed them, and then, with every mass set to 25 u, melted the middle of the stack at 5000 K, held it at 3200 K for 4.5 ps, cooled it to 1400 K in 9 ps and then to 100 K, and relaxed it. r²SCAN at 500 eV (PAW, Γ point, dipole correction) then relaxed it for up to 12 steps, towards 0.12 eV/Å. Atoms tagged 0 stayed where the potentials put them, and those tagged 2 moved as one body. The undoped stacks' and crystalline oxides' values were calculated beforehand in the DFT code, with the same PAW files. A threshold shift is the vacuum step of a blank, which is the same stack with a layer of HfO₂, less this stack's.", "check_against_measurements": "This method missed its check: for six elements, differences between mean shifts were 0.32 V off, where 0.25 was allowed and predicting no change gives 0.44. That supports a large change's direction, and not its size. The other quantities are unchecked. Measured with Sr alone, in other stacks: the most negative of five caps of unknown dose (Kirsch et al., Applied Physics Letters, 2008), whose shifts were 0.25 to 0.6 V in size (Sivasubramani et al., VLSI Symposium 2007). Measured with Y alone, in other stacks: −0.14 V for 0.1 nm of its oxide, and −0.22 V for 0.7 nm (Zheng et al., IEEE Transactions on Electron Devices, 2022).", "limits": "There is no silicon channel, gate metal or fixed charge, and the layer was put at the interface by hand. The potentials have no explicit long-range electrostatics. PET-MAD's energies favour large dipoles more than r²SCAN's do, so it probably exaggerates differences between layers. The slab's free faces can set its gap. The melt's height is fixed by an assumed volume for each oxide, which the added thickness mostly repeats.", "note": "This is one small glass. Its step scatters from glass to glass by 0.6 to 1.2 V, depending on the layer, so only the mean of many is a prediction. A state's shares are as the DFT code divides it among the atoms, and another division would give other shares.", "zero_of_the_shifts": "The blank only adds HfO₂ to HfO₂, which should shift nothing, yet its vacuum step lies 0.26 ± 0.05 V from that of the stack with no layer, for an unknown cause. So the zero of these shifts is unsure by about that much, and those from the blank were mostly more negative than the measured ones.", "threshold_shift_of_all_cells_V": {"mean": -1.021, "standard_error": 0.069, "cells": 126, "mean_from_the_stack_with_no_layer": -0.76}, "r2SCAN": {"vacuum_step_hafnia_less_silica_eV": -1.076, "slab_gap_eV": 4.401, "highest_filled_state_shares": {"O": 0.96, "Si": 0.0, "Hf": 0.04, "Sr": 0.0, "Y": 0.0}, "lowest_empty_state_shares": {"O": 0.39, "Si": 0.0, "Hf": 0.6, "Sr": 0.01, "Y": 0.0}, "threshold_shift_V": -0.347, "largest_force_left_eV_per_angstrom": 0.088, "dopants": {"Sr": {"effective_coordination_number": 5.65, "oxygen_bond_angstrom": 2.558, "share_of_its_oxygens_on_Si": 0.38, "share_of_its_oxygens_on_Hf": 0.81}, "Y": {"effective_coordination_number": 4.57, "oxygen_bond_angstrom": 2.226, "share_of_its_oxygens_on_Si": 1.0, "share_of_its_oxygens_on_Hf": 0.3}}, "Si_O_Si_bridges": 38, "oxygens_on_one_Si": 20, "O_O_bonds": 0}, "structure_from_the_learned_potentials": {"cell_angstrom": [10.5, 10.5, 29.0], "elements": "O O Si O O O O O O Si Si O Si Si Si O O O Si O O O Si O O O Si Si O O Si O O O Si O Si O O Si O O O O O Si O Si O Si Si O O Si Si Si O O O O O Si O O O O Si Si O O O O Hf Hf O Hf O O Hf O Hf O O Hf Hf O Hf O Hf O O O O O O Hf O O O O O Hf O Hf O O Hf Hf O O Hf O O O O O O O O O Hf O O O O Hf O O Hf Hf Hf O O Hf O Hf Hf O O O O O Hf O Sr O O Sr O Sr Sr O Y O O Sr O Y O O Sr", "tags": "10000100011111010100010000011110100100011101110110011100100100010010101011121212111122212122221111112211112121212221212212112212111122222222112211111111111111111", "positions_angstrom": [[5.25, 4.525, 10.059], [2.27, 1.735, 8.302], [4.449, 5.534, 6.104], [8.019, 7.15, 5.112], [8.524, 3.012, 6.336], [0.005, 6.664, 10.574], [5.318, 6.712, 5.363], [0.569, 9.319, 8.552], [6.514, 10.289, 7.602], [2.864, 0.751, 9.526], [5.274, 0.774, 14.466], [6.102, 8.601, 9.849], [2.101, 6.862, 16.055], [10.1, 1.142, 13.971], [6.81, 8.898, 8.419], [1.839, 5.281, 15.619], [5.598, 1.404, 5.739], [8.342, 9.056, 8.996], [6.651, 0.181, 6.004], [6.735, 7.722, 7.309], [9.37, 0.597, 7.755], [5.238, 0.673, 12.841], [8.494, 4.187, 7.449], [1.124, 5.967, 8.227], [9.398, 8.479, 6.802], [2.342, 7.92, 7.08], [1.857, 1.486, 6.714], [10.072, 3.627, 10.027], [4.314, 1.062, 10.247], [6.744, 1.071, 15.11], [3.461, 8.966, 14.572], [7.057, 4.287, 8.149], [9.212, 6.483, 12.996], [2.818, 5.676, 6.01], [5.484, 4.293, 8.494], [4.455, 2.98, 11.991], [4.62, 2.615, 6.237], [8.17, 0.663, 5.567], [8.886, 5.684, 7.032], [7.263, 8.284, 11.084], [2.314, 7.044, 17.631], [7.889, 6.834, 10.671], [1.88, 10.378, 6.482], [6.236, 8.142, 12.315], [4.974, 9.681, 14.934], [1.296, 5.947, 9.851], [4.791, 5.529, 7.699], [5.217, 4.443, 11.7], [0.659, 1.871, 13.034], [1.972, 9.331, 7.715], [1.638, 6.504, 6.761], [9.097, 4.554, 11.06], [2.397, 9.932, 15.364], [9.188, 6.222, 11.436], [9.27, 1.555, 6.432], [6.573, 7.714, 5.69], [2.629, 6.644, 10.315], [0.367, 1.914, 6.155], [4.869, 4.063, 5.504], [6.752, 1.926, 11.171], [4.868, 2.918, 7.838], [9.285, 6.987, 6.15], [3.149, 9.836, 8.707], [10.108, 2.88, 19.703], [9.59, 3.572, 8.477], [6.321, 9.27, 5.217], [5.217, 1.602, 11.485], [9.541, 9.507, 8.058], [1.742, 0.574, 10.634], [3.066, 2.214, 5.917], [1.041, 4.311, 10.206], [0.346, 6.641, 5.759], [2.898, 1.092, 16.619], [9.554, 4.605, 19.01], [8.593, 3.419, 14.209], [3.074, 0.699, 22.351], [6.554, 0.772, 20.175], [8.324, 9.791, 21.872], [4.758, 7.11, 19.592], [6.572, 7.386, 23.886], [8.132, 2.557, 15.988], [8.745, 1.108, 13.011], [1.06, 4.94, 18.533], [0.159, 9.579, 15.903], [10.073, 5.946, 22.362], [3.07, 4.572, 23.836], [8.327, 3.282, 23.459], [4.47, 0.391, 17.779], [4.825, 8.534, 23.456], [6.463, 6.163, 20.178], [1.325, 7.063, 22.07], [4.822, 1.817, 22.066], [4.824, 7.065, 22.068], [3.072, 9.823, 23.819], [8.094, 1.295, 17.717], [8.391, 1.73, 19.602], [1.231, 0.038, 17.585], [5.936, 8.734, 19.121], [7.666, 3.633, 19.246], [8.81, 8.946, 16.081], [10.072, 7.385, 23.885], [3.074, 5.946, 22.362], [9.726, 3.822, 16.912], [1.27, 10.097, 19.589], [2.606, 2.696, 17.841], [6.88, 3.994, 16.522], [6.573, 5.949, 22.36], [6.661, 5.048, 18.184], [10.078, 2.132, 23.879], [9.766, 1.192, 15.552], [8.324, 8.536, 23.457], [1.662, 2.35, 15.519], [8.329, 4.541, 21.88], [1.328, 1.816, 22.06], [1.319, 9.788, 21.872], [2.956, 0.783, 20.212], [6.576, 9.828, 23.828], [3.122, 5.949, 20.25], [4.829, 9.789, 21.873], [10.078, 4.575, 23.837], [4.719, 10.289, 19.661], [3.074, 2.129, 23.886], [8.318, 6.063, 17.971], [10.452, 9.994, 13.878], [4.819, 4.539, 21.88], [4.823, 3.282, 23.461], [5.008, 6.11, 17.954], [6.574, 4.575, 23.83], [1.486, 6.775, 19.394], [1.259, 3.757, 16.799], [8.143, 2.984, 12.242], [9.999, 0.405, 20.171], [8.322, 7.065, 22.068], [10.076, 0.697, 22.353], [6.574, 2.135, 23.882], [1.324, 8.532, 23.457], [6.574, 0.7, 22.354], [3.076, 7.383, 23.888], [10.073, 9.826, 23.828], [8.325, 1.816, 22.066], [0.346, 8.412, 19.252], [3.228, 8.69, 19.671], [1.326, 3.281, 23.458], [1.324, 4.537, 21.877], [9.186, 5.93, 15.279], [3.383, 7.492, 15.281], [9.656, 2.234, 10.724], [8.41, 8.019, 19.796], [3.267, 8.793, 13.011], [2.543, 3.291, 13.486], [6.701, 9.881, 17.013], [8.453, 9.315, 11.482], [10.312, 0.23, 11.408], [4.142, 1.73, 15.059], [0.698, 7.625, 15.689], [2.395, 3.31, 20.081], [6.68, 4.339, 12.341], [4.165, 7.55, 11.555], [4.279, 5.541, 12.364], [10.104, 6.107, 20.239], [7.825, 9.38, 13.77]]}, "structure_after_r2SCAN": {"cell_angstrom": [10.5, 10.5, 29.0], "elements": "O O Si O O O O O O Si Si O Si Si Si O O O Si O O O Si O O O Si Si O O Si O O O Si O Si O O Si O O O O O Si O Si O Si Si O O Si Si Si O O O O O Si O O O O Si Si O O O O Hf Hf O Hf O O Hf O Hf O O Hf Hf O Hf O Hf O O O O O O Hf O O O O O Hf O Hf O O Hf Hf O O Hf O O O O O O O O O Hf O O O O Hf O O Hf Hf Hf O O Hf O Hf Hf O O O O O Hf O Sr O O Sr O Sr Sr O Y O O Sr O Y O O Sr", "tags": "10000100011111010100010000011110100100011101110110011100100100010010101011121212111122212122221111112211112121212221212212112212111122222222112211111111111111111", "positions_angstrom": [[5.214, 4.484, 10.06], [2.27, 1.735, 8.302], [4.449, 5.534, 6.104], [8.019, 7.15, 5.112], [8.524, 3.012, 6.336], [-0.172, 6.613, 10.478], [5.318, 6.712, 5.363], [0.569, 9.319, 8.552], [6.514, 10.289, 7.602], [2.784, 0.732, 9.527], [4.894, 0.686, 14.444], [6.06, 8.608, 9.818], [1.707, 6.749, 16.031], [9.863, 1.043, 13.977], [6.81, 8.898, 8.419], [1.496, 5.175, 15.562], [5.598, 1.404, 5.739], [8.344, 9.059, 8.998], [6.651, 0.181, 6.004], [6.735, 7.722, 7.309], [9.37, 0.597, 7.755], [4.945, 0.611, 12.82], [8.494, 4.187, 7.449], [1.124, 5.967, 8.227], [9.398, 8.479, 6.802], [2.342, 7.92, 7.08], [1.857, 1.486, 6.714], [9.99, 3.575, 10.043], [4.201, 1.089, 10.249], [6.368, 0.982, 15.072], [3.078, 8.879, 14.574], [7.057, 4.287, 8.149], [9.094, 6.37, 12.938], [2.818, 5.676, 6.01], [5.484, 4.293, 8.494], [4.314, 2.995, 12.017], [4.62, 2.615, 6.237], [8.17, 0.663, 5.567], [8.886, 5.684, 7.032], [7.133, 8.218, 11.086], [1.868, 6.886, 17.62], [7.723, 6.764, 10.645], [1.88, 10.378, 6.482], [6.071, 8.095, 12.291], [4.587, 9.603, 14.916], [1.175, 5.913, 9.851], [4.791, 5.529, 7.699], [5.113, 4.437, 11.703], [0.455, 1.722, 13.023], [1.972, 9.331, 7.715], [1.638, 6.504, 6.761], [8.963, 4.492, 11.019], [2.0, 9.825, 15.353], [9.041, 6.156, 11.378], [9.27, 1.555, 6.432], [6.573, 7.714, 5.69], [2.47, 6.628, 10.377], [0.367, 1.914, 6.155], [4.869, 4.063, 5.504], [6.593, 1.876, 11.233], [4.868, 2.918, 7.838], [9.285, 6.987, 6.15], [3.149, 9.836, 8.707], [9.549, 2.755, 19.692], [9.59, 3.572, 8.477], [6.321, 9.27, 5.217], [5.047, 1.602, 11.517], [9.541, 9.507, 8.058], [1.628, 0.526, 10.596], [3.066, 2.214, 5.917], [0.946, 4.285, 10.25], [0.346, 6.641, 5.759], [2.45, 0.994, 16.585], [9.031, 4.448, 18.907], [8.365, 3.344, 14.203], [2.496, 0.528, 22.268], [5.998, 0.593, 20.086], [7.746, 9.62, 21.789], [4.183, 6.901, 19.452], [5.995, 7.214, 23.802], [7.764, 2.44, 15.943], [8.542, 1.059, 12.975], [0.537, 4.807, 18.474], [-0.251, 9.44, 15.903], [9.496, 5.775, 22.279], [2.492, 4.401, 23.752], [7.749, 3.111, 23.375], [3.992, 0.276, 17.725], [4.247, 8.362, 23.373], [5.883, 5.998, 20.074], [0.747, 6.892, 21.986], [4.245, 1.646, 21.982], [4.246, 6.894, 21.984], [2.494, 9.652, 23.736], [7.646, 1.18, 17.659], [7.843, 1.594, 19.562], [0.778, -0.061, 17.538], [5.343, 8.548, 18.998], [7.123, 3.477, 19.152], [8.386, 8.826, 16.026], [9.494, 7.214, 23.802], [2.496, 5.775, 22.279], [9.294, 3.693, 16.858], [0.721, 9.928, 19.526], [2.152, 2.615, 17.783], [6.44, 3.827, 16.41], [5.995, 5.778, 22.276], [6.141, 4.872, 18.064], [9.5, 1.961, 23.795], [9.4, 1.065, 15.529], [7.746, 8.365, 23.374], [1.246, 2.265, 15.458], [7.751, 4.37, 21.796], [0.75, 1.645, 21.977], [0.742, 9.617, 21.788], [2.398, 0.623, 20.13], [5.998, 9.657, 23.745], [2.563, 5.778, 20.178], [4.251, 9.618, 21.79], [9.501, 4.404, 23.753], [4.156, 10.099, 19.59], [2.496, 1.958, 23.802], [7.784, 5.913, 17.882], [10.161, 9.89, 13.889], [4.242, 4.368, 21.796], [4.245, 3.111, 23.377], [4.454, 5.872, 17.841], [5.996, 4.404, 23.747], [0.927, 6.633, 19.346], [0.838, 3.68, 16.72], [8.004, 2.945, 12.235], [9.445, 0.251, 20.088], [7.745, 6.894, 21.985], [9.498, 0.526, 22.269], [5.996, 1.964, 23.798], [0.746, 8.361, 23.373], [5.996, 0.528, 22.27], [2.498, 7.212, 23.805], [9.495, 9.655, 23.744], [7.747, 1.645, 21.982], [-0.212, 8.265, 19.094], [2.644, 8.528, 19.624], [0.749, 3.11, 23.375], [0.746, 4.366, 21.794], [8.712, 5.873, 15.192], [2.999, 7.413, 15.295], [9.561, 2.179, 10.714], [7.839, 7.842, 19.715], [2.95, 8.708, 13.006], [2.303, 3.219, 13.488], [6.243, 9.785, 16.994], [8.329, 9.219, 11.507], [10.198, 0.159, 11.42], [3.736, 1.627, 15.014], [0.307, 7.502, 15.653], [1.819, 3.135, 20.025], [6.561, 4.315, 12.376], [3.984, 7.555, 11.568], [4.194, 5.566, 12.337], [9.537, 5.961, 20.155], [7.508, 9.457, 13.735]]}, "run_times": ["melt and quench of 2 cells with the learned potential PET-MAD, 64 runs (161 atoms): 2,506 to 7,075 s each on 4 vCPUs (AMD EPYC, Intel Xeon).", "r²SCAN relaxation, 128 runs (161 atoms): 135 to 1,122 s each on 16 vCPUs (AMD EPYC, Intel Xeon).", "HSE06 single point, 4 runs (161 atoms): 545 to 1,214 s each on 16 vCPUs (AMD EPYC, Intel Xeon)."]}